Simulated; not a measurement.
{"material": "amorphous SiO₂/largely crystalline HfO₂ with an oxide layer of 75% Pa and 25% B", "family": "dipole layers between amorphous silica and largely crystalline hafnia", "design": {"dopant": "B", "codopant": "Pa", "share": 75}, "added_cations_1e14_per_cm2": {"B": 1.81, "Pa": 5.44}, "method": "Learned potentials made this structure. NEP89 quenched the two films, and PET-MAD relaxed them, and then, with every mass set to 25 u, melted the middle of the stack at 5000 K, held it at 3200 K for 4.5 ps, cooled it to 1400 K in 9 ps and then to 100 K, and relaxed it. r²SCAN at 500 eV (PAW, Γ point, dipole correction) then relaxed it for up to 12 steps, towards 0.12 eV/Å. Atoms tagged 0 stayed where the potentials put them, and those tagged 2 moved as one body. The undoped stacks' and crystalline oxides' values were calculated beforehand in the DFT code, with the same PAW files. A threshold shift is the vacuum step of a blank, which is the same stack with a layer of HfO₂, less this stack's.", "check_against_measurements": "This method missed its check: for six elements, differences between mean shifts were 0.32 V off, where 0.25 was allowed and predicting no change gives 0.44. That supports a large change's direction, and not its size. The other quantities are unchecked. No measured shift was compared for B. No measured shift was compared for Pa.", "limits": "There is no silicon channel, gate metal or fixed charge, and the layer was put at the interface by hand. The potentials have no explicit long-range electrostatics. PET-MAD's energies favour large dipoles more than r²SCAN's do, so it probably exaggerates differences between layers. The slab's free faces can set its gap. The melt's height is fixed by an assumed volume for each oxide, which the added thickness mostly repeats.", "note": "This is one small glass. Its step scatters from glass to glass by 0.6 to 1.2 V, depending on the layer, so only the mean of many is a prediction. A state's shares are as the DFT code divides it among the atoms, and another division would give other shares.", "zero_of_the_shifts": "The blank only adds HfO₂ to HfO₂, which should shift nothing, yet its vacuum step lies 0.26 ± 0.05 V from that of the stack with no layer, for an unknown cause. So the zero of these shifts is unsure by about that much, and those from the blank were mostly more negative than the measured ones. This layer's mean shift is negative from the blank and positive from the stack with no layer, so the calculation doesn't show which way it moves a threshold.", "threshold_shift_of_all_cells_V": {"mean": -0.244, "standard_error": 0.064, "cells": 126, "mean_from_the_stack_with_no_layer": 0.022}, "r2SCAN": {"vacuum_step_hafnia_less_silica_eV": -2.122, "slab_gap_eV": 3.096, "highest_filled_state_shares": {"Si": 0.01, "O": 0.92, "Hf": 0.01, "Pa": 0.05, "B": 0.0}, "lowest_empty_state_shares": {"Si": 0.0, "O": 0.11, "Hf": 0.01, "Pa": 0.88, "B": 0.0}, "threshold_shift_V": 0.29, "largest_force_left_eV_per_angstrom": 0.078, "dopants": {"B": {"effective_coordination_number": 3.0, "oxygen_bond_angstrom": 1.365, "share_of_its_oxygens_on_Si": 1.0, "share_of_its_oxygens_on_Hf": 0.0}, "Pa": {"effective_coordination_number": 5.93, "oxygen_bond_angstrom": 2.205, "share_of_its_oxygens_on_Si": 0.34, "share_of_its_oxygens_on_Hf": 0.62}}, "Si_O_Si_bridges": 39, "oxygens_on_one_Si": 18, "O_O_bonds": 0}, "structure_from_the_learned_potentials": {"cell_angstrom": [10.5, 10.5, 30.0], "elements": "Si O O O O Si O Si O O O O O O O O Si O O O O Si Si O Si Si Si Si O O O O O O O O O Si O O O Si Si O O O Si O Si Si Si Si O O Si O O O O O O O Si Si O O Si Si O Si O O Hf O O O Hf O O Hf O Hf Hf Hf O O O Hf Hf Hf O O O O O O O O O O O Hf O Hf Hf O O O Hf Hf O Hf O Hf O O O O O Hf Hf O O O O O Hf O O O O Hf Hf O Hf O O O O O O O Hf Hf O O O O Pa O O Pa O O O O Pa O O O O O B Pa Pa O O B Pa O", "tags": "11111001100110100000000001110111011111111100100110011011011010110000000121211111112121121212121212212222112111111121222221222111221221112222122211111111111111111111111111", "positions_angstrom": [[1.724, 8.478, 12.961], [3.993, 5.35, 10.215], [4.925, 1.011, 14.459], [0.269, 3.409, 11.379], [4.082, 0.114, 10.601], [8.188, 0.898, 7.051], [1.486, 5.811, 5.402], [2.659, 0.363, 11.312], [1.328, 3.121, 13.818], [5.612, 6.841, 7.399], [10.018, 4.666, 8.662], [5.707, 9.458, 12.987], [8.223, 2.628, 10.683], [2.063, 1.444, 8.022], [8.743, 8.978, 10.715], [3.98, 1.221, 6.074], [5.26, 0.381, 6.644], [0.76, 6.857, 7.718], [5.217, 0.581, 8.245], [10.128, 4.132, 6.155], [8.543, 2.496, 7.378], [6.962, 6.324, 8.198], [1.515, 7.2, 6.312], [6.756, 0.891, 6.239], [4.861, 9.972, 9.353], [1.645, 3.231, 12.234], [9.774, 2.232, 10.894], [6.134, 0.429, 13.518], [9.312, 0.175, 6.077], [3.696, 2.637, 16.72], [5.692, 6.299, 11.992], [9.36, 9.734, 13.284], [3.102, 7.544, 6.525], [8.243, 5.364, 14.623], [6.168, 3.796, 15.023], [2.412, 9.909, 12.57], [6.261, 9.41, 9.967], [1.044, 1.974, 14.94], [1.579, 10.405, 10.202], [10.312, 1.641, 9.484], [6.503, 5.57, 9.543], [7.072, 2.785, 11.837], [1.259, 4.335, 6.116], [4.125, 8.691, 8.66], [1.65, 5.64, 9.975], [7.865, 5.227, 7.332], [2.407, 1.551, 6.392], [8.538, 7.379, 12.955], [8.254, 6.964, 14.523], [0.943, 5.465, 8.539], [9.067, 4.085, 7.411], [7.755, 9.146, 9.411], [6.408, 1.362, 12.218], [0.387, 9.993, 7.942], [9.363, 8.544, 12.168], [7.372, 0.472, 14.551], [1.448, 0.438, 5.696], [0.434, 8.134, 12.014], [4.725, 6.157, 15.095], [7.754, 7.709, 8.63], [2.453, 1.909, 11.72], [8.077, 10.421, 8.396], [5.519, 5.244, 10.782], [7.771, 3.83, 14.643], [0.643, 8.482, 5.759], [5.111, 9.277, 6.32], [0.287, 9.986, 6.318], [4.492, 8.036, 7.203], [2.027, 2.975, 5.658], [0.948, 0.635, 8.943], [1.867, 4.512, 7.619], [0.911, 2.52, 16.459], [8.359, 9.754, 23.059], [0.592, 2.779, 20.377], [4.478, 9.747, 24.545], [5.836, 9.887, 20.26], [9.893, 0.998, 20.426], [8.52, 2.848, 15.667], [3.398, 0.934, 18.862], [2.021, 9.814, 19.291], [2.914, 7.4, 12.804], [4.738, 7.998, 20.435], [0.524, 0.993, 24.156], [7.36, 9.628, 18.948], [7.244, 1.005, 22.776], [8.629, 6.278, 20.912], [6.459, 10.214, 17.244], [5.775, 1.0, 24.17], [7.296, 6.213, 19.187], [3.116, 6.238, 23.065], [3.321, 8.198, 19.025], [1.669, 9.74, 24.584], [5.902, 6.31, 20.669], [4.478, 6.242, 24.547], [3.396, 6.2, 20.816], [1.67, 6.238, 24.584], [9.321, 10.153, 16.793], [6.923, 6.254, 24.598], [1.673, 2.739, 24.583], [6.01, 7.903, 18.673], [4.528, 4.498, 22.582], [0.526, 7.991, 24.16], [4.524, 0.995, 22.584], [0.525, 4.49, 24.159], [7.912, 1.019, 16.331], [0.664, 8.31, 18.742], [4.481, 2.75, 24.539], [0.603, 9.784, 20.785], [7.382, 2.878, 19.22], [9.941, 8.028, 20.437], [4.112, 6.211, 17.488], [4.551, 1.03, 20.536], [10.267, 1.061, 14.443], [10.06, 4.559, 20.396], [9.771, 1.005, 22.572], [8.532, 7.93, 18.901], [9.775, 7.999, 22.577], [4.528, 7.99, 22.587], [9.728, 9.754, 24.53], [5.775, 4.5, 24.172], [8.361, 6.254, 23.065], [0.667, 0.849, 18.792], [7.246, 8.002, 22.779], [6.924, 2.751, 24.592], [6.921, 9.752, 24.589], [8.571, 9.743, 20.832], [4.584, 4.471, 20.493], [3.361, 9.775, 20.973], [1.997, 0.99, 22.768], [9.729, 6.248, 24.538], [8.636, 2.734, 20.934], [8.359, 2.755, 23.061], [3.114, 9.741, 23.066], [0.64, 6.315, 20.416], [5.502, 7.468, 16.65], [9.89, 1.12, 12.06], [9.773, 4.502, 22.576], [2.002, 7.989, 22.775], [7.246, 4.507, 22.781], [1.998, 4.49, 22.77], [8.333, 1.041, 18.922], [9.732, 2.75, 24.532], [5.777, 7.998, 24.174], [3.114, 2.742, 23.061], [4.404, 8.839, 15.562], [9.34, 7.485, 15.586], [1.453, 6.833, 16.758], [2.553, 4.52, 11.886], [3.888, 0.397, 16.148], [2.288, 0.936, 14.959], [0.756, 4.567, 18.527], [0.348, 8.69, 16.397], [2.2, 9.845, 17.154], [6.553, 2.443, 17.42], [5.896, 2.501, 20.49], [6.826, 7.646, 14.964], [2.151, 6.34, 18.605], [6.75, 5.879, 17.117], [8.576, 4.533, 19.006], [5.994, 4.475, 19.018], [5.905, 3.756, 11.296], [7.892, 3.332, 13.107], [2.73, 5.183, 10.697], [5.195, 4.24, 16.787], [4.932, 7.555, 13.54], [3.396, 2.747, 20.976], [1.286, 8.644, 14.502], [9.824, 0.504, 13.27], [1.836, 2.682, 18.404], [3.359, 4.246, 18.849]]}, "structure_after_r2SCAN": {"cell_angstrom": [10.5, 10.5, 30.0], "elements": "Si O O O O Si O Si O O O O O O O O Si O O O O Si Si O Si Si Si Si O O O O O O O O O Si O O O Si Si O O O Si O Si Si Si Si O O Si O O O O O O O Si Si O O Si Si O Si O O Hf O O O Hf O O Hf O Hf Hf Hf O O O Hf Hf Hf O O O O O O O O O O O Hf O Hf Hf O O O Hf Hf O Hf O Hf O O O O O Hf Hf O O O O O Hf O O O O Hf Hf O Hf O O O O O O O Hf Hf O O O O Pa O O Pa O O O O Pa O O O O O B Pa Pa O O B Pa O", "tags": "11111001100110100000000001110111011111111100100110011011011010110000000121211111112121121212121212212222112111111121222221222111221221112222122211111111111111111111111111", "positions_angstrom": [[1.711, 8.449, 12.818], [3.992, 5.409, 10.165], [4.928, 1.025, 14.371], [0.258, 3.438, 11.312], [4.079, 0.144, 10.586], [8.188, 0.898, 7.051], [1.486, 5.811, 5.402], [2.655, 0.377, 11.29], [1.282, 3.21, 13.748], [5.612, 6.841, 7.399], [10.018, 4.666, 8.662], [5.691, 9.469, 12.892], [8.204, 2.676, 10.593], [2.063, 1.444, 8.022], [8.751, 9.039, 10.664], [3.98, 1.221, 6.074], [5.26, 0.381, 6.644], [0.76, 6.857, 7.718], [5.217, 0.581, 8.245], [10.128, 4.132, 6.155], [8.543, 2.496, 7.378], [6.962, 6.324, 8.198], [1.515, 7.2, 6.312], [6.756, 0.891, 6.239], [4.861, 9.972, 9.353], [1.628, 3.265, 12.166], [9.747, 2.269, 10.835], [6.123, 0.442, 13.408], [9.312, 0.175, 6.077], [3.634, 2.706, 16.612], [5.695, 6.28, 11.975], [9.428, 9.726, 13.22], [3.102, 7.544, 6.525], [8.286, 5.401, 14.524], [6.148, 3.913, 14.927], [2.423, 9.892, 12.532], [6.256, 9.404, 9.96], [1.033, 2.042, 14.844], [1.567, 10.402, 10.204], [10.308, 1.646, 9.455], [6.522, 5.57, 9.542], [7.041, 2.802, 11.732], [1.259, 4.335, 6.116], [4.125, 8.691, 8.66], [1.644, 5.664, 9.969], [7.865, 5.227, 7.332], [2.407, 1.551, 6.392], [8.535, 7.391, 12.828], [8.211, 6.994, 14.383], [0.943, 5.465, 8.539], [9.067, 4.085, 7.411], [7.744, 9.153, 9.382], [6.407, 1.367, 12.111], [0.387, 9.993, 7.942], [9.377, 8.558, 12.076], [7.386, 0.48, 14.414], [1.448, 0.438, 5.696], [0.433, 8.13, 11.868], [4.67, 6.225, 15.001], [7.754, 7.709, 8.63], [2.419, 1.91, 11.722], [8.077, 10.421, 8.396], [5.504, 5.248, 10.742], [7.741, 3.89, 14.529], [0.643, 8.482, 5.759], [5.111, 9.277, 6.32], [0.287, 9.986, 6.318], [4.492, 8.036, 7.203], [2.027, 2.975, 5.658], [0.948, 0.635, 8.943], [1.867, 4.512, 7.619], [0.858, 2.598, 16.353], [8.209, 9.845, 22.84], [0.458, 2.854, 20.203], [4.328, 9.838, 24.326], [5.717, 9.985, 20.065], [9.776, 1.088, 20.22], [8.495, 2.884, 15.529], [3.316, 0.977, 18.641], [1.91, 9.89, 19.085], [2.902, 7.379, 12.616], [4.623, 8.092, 20.236], [0.374, 1.083, 23.937], [7.268, 9.705, 18.765], [7.094, 1.096, 22.556], [8.495, 6.349, 20.705], [6.301, 10.312, 17.07], [5.626, 1.091, 23.95], [7.185, 6.287, 18.998], [2.966, 6.329, 22.846], [3.226, 8.291, 18.828], [1.519, 9.831, 24.364], [5.76, 6.38, 20.462], [4.328, 6.332, 24.327], [3.257, 6.292, 20.589], [1.521, 6.328, 24.364], [9.168, 10.172, 16.719], [6.774, 6.344, 24.378], [1.524, 2.829, 24.363], [5.924, 8.013, 18.514], [4.378, 4.588, 22.362], [0.376, 8.081, 23.941], [4.374, 1.086, 22.365], [0.376, 4.581, 23.94], [7.83, 1.087, 16.205], [0.584, 8.376, 18.536], [4.331, 2.84, 24.319], [0.47, 9.86, 20.577], [7.252, 2.966, 19.023], [9.827, 8.111, 20.23], [4.061, 6.326, 17.367], [4.446, 1.106, 20.332], [10.299, 1.054, 14.385], [9.929, 4.642, 20.191], [9.621, 1.095, 22.353], [8.424, 7.999, 18.713], [9.626, 8.089, 22.357], [4.379, 8.08, 22.368], [9.579, 9.844, 24.311], [5.625, 4.591, 23.952], [8.212, 6.344, 22.845], [0.606, 0.957, 18.63], [7.096, 8.092, 22.56], [6.774, 2.842, 24.372], [6.771, 9.842, 24.369], [8.434, 9.833, 20.616], [4.461, 4.563, 20.273], [3.224, 9.875, 20.764], [1.848, 1.081, 22.549], [9.58, 6.339, 24.318], [8.502, 2.827, 20.722], [8.21, 2.845, 22.841], [2.964, 9.832, 22.847], [0.506, 6.408, 20.233], [5.434, 7.564, 16.517], [9.816, 1.173, 12.022], [9.623, 4.593, 22.356], [1.852, 8.079, 22.556], [7.096, 4.598, 22.561], [1.848, 4.58, 22.55], [8.216, 1.137, 18.719], [9.582, 2.841, 24.313], [5.627, 8.088, 23.954], [2.964, 2.832, 22.842], [4.369, 8.927, 15.403], [9.264, 7.589, 15.445], [1.333, 6.895, 16.626], [2.584, 4.515, 11.833], [3.868, 0.462, 16.054], [2.314, 1.05, 14.845], [0.684, 4.626, 18.419], [0.262, 8.799, 16.186], [2.092, 9.911, 16.938], [6.452, 2.528, 17.221], [5.756, 2.607, 20.298], [6.76, 7.651, 14.776], [2.026, 6.431, 18.44], [6.667, 5.982, 16.949], [8.457, 4.61, 18.792], [5.876, 4.553, 18.799], [5.835, 3.741, 11.228], [7.84, 3.384, 13.001], [2.736, 5.21, 10.656], [5.06, 4.358, 16.615], [4.873, 7.586, 13.409], [3.236, 2.826, 20.713], [1.263, 8.564, 14.363], [9.828, 0.522, 13.204], [1.765, 2.77, 18.294], [3.242, 4.379, 18.624]]}, "run_times": ["melt and quench of 2 cells with the learned potential PET-MAD, 64 runs (170 atoms): 2,174 to 5,826 s each on 4 vCPUs (AMD EPYC, Intel Xeon).", "r²SCAN relaxation, 128 runs (170 atoms): 224 to 2,794 s each on 16 vCPUs (AMD EPYC, Intel Xeon).", "HSE06 single point, 4 runs (170 atoms): 547 to 1,471 s each on 16 vCPUs (AMD EPYC, Intel Xeon)."]}